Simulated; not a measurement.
{"formula": "Ca2(SO3)2·H2O", "space_group": "Pbcn", "property": "refractive index and optical absorption", "method": {"name": "r²SCAN by independent particles, moved to HSE06's gap, without excitons, local fields, phonons or spin–orbit coupling", "program": "dft", "known_error": "In our tests on 54 crystals with direct gaps over 1.2 eV, it missed the refractive index measured below the gap by 3% on average, while Abbe numbers were about a quarter too high, and absorption near the edge was often only half the measured."}, "notes": ["The onsets share the error of HSE06's gap. In our tests on 19 crystals other than halides to which it gave over 6 eV, HSE06 missed the measured gap, mostly an edge of absorption, by 0.65 eV on average, and was usually too narrow.", "Coordinates of k are in the reciprocal axes of the conventional cell.", "The remaining notes are on the crystal's structure and ground state.", "The gap in r²SCAN is typically 20 to 30% too narrow, by our tests."], "values": {"refractive_index_at_long_wavelengths": 1.65, "electronic_permittivity": 2.72, "refractive_index_at_589_nm": 1.67, "refractive_index_at_589_nm_by_polarisation": {"along a": 1.66, "along b": 1.65, "along c": 1.7}, "birefringence_at_long_wavelengths": 0.045, "birefringence_at_589_nm": 0.048, "abbe_number": 53, "onset_of_direct_absorption_at_1_per_μm_eV": 6.93, "onset_above_band_gap_eV": 0.18, "onset_of_direct_absorption_at_10_per_μm_eV": 7.01, "direct_absorption_at_589_nm_per_μm": 0, "efficiency_of_an_ideal_solar_cell_0.5_μm_thick_by_direct_absorption_percent": 0.0}, "structure": {"cell": {"a": 10.741, "b": 6.376, "c": 9.866}, "sites": [["Ca", "8d", 0.1442, 0.0204, 0.1295], ["H", "8d", 0.0463, 0.3576, 0.309], ["S", "8d", 0.1302, 0.3347, 0.8818], ["O", "4c", 0, 0.2612, 0.25], ["O", "8d", 0.0506, 0.1377, 0.9022], ["O", "8d", 0.2105, 0.283, 0.7587], ["O", "8d", 0.2164, 0.327, 0.0043]], "relaxed_in": "r²SCAN", "starting_structure": "a measured one from the Crystallography Open Database"}, "ground_state": {"method": "r²SCAN", "program": "dft", "energy_above_hull_meV_per_atom": 62, "magnetic_order": "none"}, "notes_on_the_results": {"notes": ["Every transition is moved up by 1.10 eV, which makes the least direct gap 6.90 eV, as in HSE06. The band gap in HSE06 is 6.76 eV, and without phonons nothing is absorbed between the two.", "The transition across r²SCAN's least direct gap, at a point near k = (0, 0.43, 0), is weak: its Kane energy 2|p|²/m is 0.04 eV, as a mean over polarisations (0.07 along a, 0.00 along b and 0.07 along c). That is summed over the 2 transitions within about 0.03 eV of the lowest. The first transition at that point whose mean Kane energy is 1 eV or more lies 0.13 eV higher.", "The polarisations' onsets lie close together: their spread, from where one reaches 1 per μm to where all do, is 0.02 eV.", "Up to 14 eV, the mean ε₂, smoothed by 0.1 eV, has peaks of 2.3 at 7.3 eV, 2.7 at 8.9 eV, 3.1 at 11.2 eV and 2.8 at 13.0 eV."]}, "run_times": {"this_property": ["HSE06 single point with band energies (52 atoms, 12 k-points, bands at 8 k-points): 39 s on 32 vCPUs (AMD EPYC).", "r²SCAN single point with independent-particle optics (52 atoms, 24 k-points, 12-point k-mesh for the optics, 350 bands, k·p interpolation between the k-points): 67 s on 16 vCPUs (AMD EPYC).", "r²SCAN single point with independent-particle optics (52 atoms, 24 k-points, 1 k-point for the optics, 143 empty bands): 34 s on 16 vCPUs (AMD EPYC).", "Together these used 48 vCPU-minutes."]}}